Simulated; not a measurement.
{"formula": "Sr4IrO6", "space_group": "R-3c", "property": "lattice thermal conductivity", "of": {"temperature_K": 600}, "method": {"name": "the phonons' Boltzmann equation with three-phonon, four-phonon and isotope scattering but none by spins, and wave-like tunnelling between branches, on forces from r²SCAN", "program": "The DFT code, phono3py 4.13 and FourPhonon 1.3, with our own scripts for the force constants", "known_error": "Our test against measurement left out runs that failed such a check."}, "notes": ["Wavevectors q are in the reciprocal axes of the conventional cell.", "The values leave out spin–orbit coupling.", "The remaining notes are on the crystal's structure and ground state.", "The ground state's two gaps alone don't show whether spin–orbit coupling has inverted the bands.", "The magnetic orders were compared without spin–orbit coupling, which is strong on Ir, and can change which is lowest.", "r²SCAN can choose the wrong magnetic order, or give one to a crystal that really has none."], "caution": "Some of these results are doubtful; see the notes after them.", "structure": {"cell": {"a": 9.759, "c": 11.85}, "sites": [["Sr", "6a", 0, 0, 0.25], ["Sr", "18e", 0.3659, 0, 0.25], ["Ir", "6b", 0, 0, 0], ["O", "36f", 0.0269, 0.1846, 0.4008]], "relaxed_in": "r²SCAN", "starting_structure": "a measured one from the Crystallography Open Database"}, "values": {"conductivity_W_per_m_K": null}, "ground_state": {"method": "r²SCAN", "program": "dft", "energy_above_hull_meV_per_atom": 0, "magnetic_order": "ferromagnetic", "kind_of_order_is_decided_in_this_method": false}, "notes_on_the_results": {"notes": ["The conductivity isn't settled, since the fitted force constants miss the cubic forces by 32.4%, where the limit is 25%. That is a failure of the fit, which in a magnet or a metal can come of the electrons changing their state as the atoms move.", "The solution itself came to 2.10 W/(m K), as a mean over directions. That and the figures below may be far off, and count as no values. The force constants were fitted to the forces in 64 randomly displaced supercells, without the long-range forces of Born charges, for which the crystal's gap in r²SCAN is too narrow.", "By direction, the solution came to 1.93 W/(m K) in the plane of a and b, and 2.44 along c.", "The forces are those of its ferromagnetic order at 0 K. Its spins then have less symmetry than the crystal, so the fit averages the force constants over their domains, and misses the harmonic forces by 8.0%. Heat that the spins carry is left out, and so is their scattering of phonons. In our test at 300 K, MnF₂, MnO and MnTe, and NiO and Fe₂O₃ with a U, came out at 0.7 to 1.4 times their measured conductivities, but Cr₂O₃ at 3.4 times.", "The heat capacity is 2.68 MJ/(m³ K). In displacements as large as classical thermal motion's, the cubic forces are 23% of the harmonic ones. The strongest bonds set that figure, which says little of a loosely held atom. Over all the modes, most of which carry little heat, the phonons' widths are on average 5.2% of their frequencies. Four-phonon collisions make 6% of the scattering of those that carry the heat.", "Half of the heat is carried by phonons below 67 cm⁻¹, and nine tenths below 194, in a spectrum that reaches 581. Half is carried by free paths of over 8.2 nm, in modes that hold 1.2% of the heat capacity. Half is carried by phonons that are faster than 2.6 km/s, and half by those that live longer than 2.8 ps. These medians follow whichever modes still carry the heat, so more scattering can raise them.", "By frequency, in steps of 50 cm⁻¹ from zero, the shares of the heat are 38, 36, 12, 3, 2, 1, 1 and 1%, with 5% above 400. By branch, counted from the lowest at each wavevector, the first 6 carry 17, 20, 25, 5, 7 and 1%, and the other 60 together 25%.", "These are the 8 modes with the largest shares of the heat on this mesh of 375 wavevectors, each with its number of equivalent wavevectors, its frequency, speed and lifetime, and their joint share: branch 3 at q = (1/5, 0, 0), ×6, 36 cm⁻¹, 4.5 km/s, 8.3 ps, 4.4%; branch 3 at q = (0, 0, 1/5), ×2, 33 cm⁻¹, 5.7 km/s, 18 ps, 3.6%; branch 3 at q = (1/5, 0, 1/5), ×6, 48 cm⁻¹, 5.0 km/s, 5.8 ps, 3.0%; branch 3 at q = (0, 1/5, 1/5), ×6, 49 cm⁻¹, 4.9 km/s, 5.6 ps, 2.8%; branch 2 at q = (1/5, 0, 0), ×6, 24 cm⁻¹, 3.0 km/s, 11 ps, 2.6%; branch 2 at q = (0, 1/5, 1/5), ×6, 29 cm⁻¹, 2.9 km/s, 12 ps, 2.0%; branch 3 at q = (1/5, 1/5, 1/5), ×12, 69 cm⁻¹, 4.3 km/s, 3.1 ps, 2.0%; branch 1 at q = (1/5, 0, 0), ×6, 16 cm⁻¹, 2.3 km/s, 14 ps, 1.9%. The modes nearest Γ also stand for the longer waves that the mesh misses, so their shares, and those of the lowest frequencies, depend on the mesh.", "It would be 5% higher without four-phonon scattering, the same with one isotope of each element, and the same by relaxation times, which treat every collision as resisting the flow. Tunnelling between modes gives 26% of it, or 0.54 W/(m K), which is left out of the shares of the heat above. Tunnelling isn't calculated again for any figure in grains, with one isotope or without four-phonon scattering. Our own correction for the longest sound waves, which phono3py's mesh samples poorly, gives 8% of the conductivity. In grains of 100 nm, whose walls scatter every phonon, it is 1.89 W/(m K), or 90% as much.", "At 600 K its phonons are strongly damped. Heat then also shifts their frequencies, which is left out, and can change the value by a third or more.", "A separate calculation of its harmonic spectrum, by frozen waves, found no imaginary mode at its own wavevectors.", "The remaining notes are on the crystal's structure and ground state.", "The magnetic order is undecided, since the lowest states are too close to rank with confidence.", "A distortion to a lower symmetry strains the crystal by up to 0.9% and shifts atoms by up to 0.04 Å, which is averaged out in the structure that is given.", "Without a U, the gap in r²SCAN of a compound with moments on an open d shell can be several times too narrow."]}, "run_times": {"this_property": ["Drawing of randomly displaced supercells: 2 s on 4 vCPUs (Intel Xeon).", "r²SCAN single point, 60 runs (spin-polarised): from 77 s (66 atoms, 2×2×2 k-mesh) to 37 min (110 atoms, 12 k-points) on 16 vCPUs, summing to 8.5 h.", "r²SCAN single point, 8 runs (spin-polarised): from 8.8 min (88 atoms, 2×2×2 k-mesh) to 61 min (110 atoms, 2×2×2 k-mesh) on 32 vCPUs, summing to 4.0 h.", "r²SCAN single point, with its SCF unconverged, 4 runs (spin-polarised): from 6.4 min (88 atoms, 2×2×2 k-mesh) to 27 min (110 atoms, 2×2×2 k-mesh) on 16 vCPUs, summing to 64 min.", "phono3py and FourPhonon, phonon Boltzmann transport with three-phonon scattering and randomly sampled four-phonon processes, after a fit of force constants to given forces (22 atoms, 375 three-phonon q-points): 6.2 min on 16 vCPUs (Intel Xeon).", "Together these used 282 vCPU-hours."]}}